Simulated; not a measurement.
{"formula": "Hf2Fe3Ge", "space_group": "R-3m", "property": "magnetic ground state among collinear orders", "method": {"name": "r²SCAN", "program": "dft", "known_error": "On metals of V to Ni other than oxides and halides in our tests, it told rightly whether a magnet has a net moment or is an antiferromagnet in 82 of 96, made strong magnets' net moments 14% too large on average, and gave moments to 13 of 22 that have no magnetic order. Its competing phases and elements may have used any of our builds. Put on one zero, their energies agreed within 0.13 meV per atom in nine of ten, but about one magnetic run in fifty ended in another state."}, "notes": ["The moments are spins alone, and a site's is that within a sphere whose radius is about 0.4 of its atom's shortest bond.", "The values with spin–orbit coupling rest on a further run, with no atom moved and the spins started along c. All the others leave it out.", "The polarisation is averaged over about 0.1 eV.", "Moments that are too large can reverse the polarisation's sign, as they do in iron.", "r²SCAN puts the magnetic metals Cr, Fe and Co too low in energy beside many of their compounds, so one that has been made can seem unstable, most of all where that element is among its competing phases.", "In our tests r²SCAN made most magnetic metals' net moments too large, a few by over half. A weak moment can be several times too large, and even a large one may not be real."], "caution": "Some of these results are doubtful; see the notes after them.", "values": {"magnetic_order": "ferromagnetic", "kind_of_order_is_decided_in_this_method": true, "net_moment_μB_per_formula_unit": 4.46, "magnetisation_T": 0.59, "site_moments_μB": {"Hf": -0.5, "Fe": 2.17, "Ge": -0.04}, "spin_polarisation_at_fermi_level_percent": 8, "with_spin_orbit": {"sizes_of_spin_moments_μB": {"Hf": 0.49, "Fe": 2.16}, "net_spin_moment_μB_per_formula_unit": 4.45}, "without_it_on_the_same_k_points": {"sizes_of_spin_moments_μB": {"Hf": 0.5, "Fe": 2.17}, "net_spin_moment_μB_per_formula_unit": 4.42}, "list_of_orders": [{"order": "parallel spins", "energy_meV_per_magnetic_atom": 0}, {"order": "spins opposed in none of the Fe–Fe pairs at 2.48 Å and half at 4.36 Å", "energy_meV_per_magnetic_atom": 10.5}, {"order": "spins opposed in none of the Fe–Fe pairs at 2.48 Å and all at 4.36 Å", "energy_meV_per_magnetic_atom": 19.9}, {"order": "spins opposed in 1/3 of the Fe–Fe pairs at 2.48 Å and 1/3 at 4.36 Å", "energy_meV_per_magnetic_atom": 172}]}, "structure": {"cell": {"a": 4.959, "c": 12.36}, "sites": [["Hf", "6c", 0, 0, 0.3782], ["Fe", "9d", 0.5, 0, 0.5], ["Ge", "3a", 0, 0, 0]], "relaxed_in": "r²SCAN", "starting_structure": "a calculated one from the Alexandria database"}, "ground_state": {"method": "r²SCAN", "program": "dft", "energy_above_hull_meV_per_atom": 40}, "notes_on_the_results": {"notes": ["By their coarse meshes of k-points, the list's energies can be several meV off.", "Another structure of this formula, one built by analogy with a form of Zr₂Fe₃Ge, in space group P6_3/mmc, lies 30 meV per atom below the crystal.", "The opposed moments on Hf are too small to count in the order's name, and over 0.5 μB they would make it ferrimagnetic.", "This is the lowest state found from 15 collinear starts. The list's distances and energies, per Fe, are from rougher runs with fewer k-points, on the structure relaxed from parallel spins. With the two compared states relaxed and with the full k-points, the best other state of short period (spins opposed in none of the pairs at 2.48 Å and all at 4.36 Å) lies 19.0 meV per Fe higher. An order that turns over less often, as with two layers up and two down, or unevenly, as with one spin in four, lies closer to parallel spins, at +9.2 meV per Fe with the full k-points, but isn't counted as the best other state. The list leaves out further states, from +283 up."]}}